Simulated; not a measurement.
{"formula": "TiOBr", "space_group": "Pmmn", "property": "electric field gradients and quadrupole couplings", "method": {"name": "r²SCAN+U+rVV10 (U = 1.4 eV on Ti)", "program": "dft", "known_error": "In our tests on 74 crystals, none a known magnet or with a U, 83 quadrupole couplings lay typically 10% from the measured ones, but small ones can be far off, and in four salts with nearly degenerate d orbitals Fe's Mössbauer splittings were mostly 1.6 to 3 times too large."}, "notes": ["The gradients are for atoms at rest. Vzz is the tensor's principal value of largest size. A coupling is the size of eQVzz/h, for the isotope's tabulated quadrupole moment Q (Stone, IAEA, INDC(NDS)-0833, 2021).", "The gradients are those of the magnetic state, whose order, uneven filling of the orbitals or slight distortion can give a site a gradient or an asymmetry that the structure's symmetry forbids. Where it makes a site's atoms differ, the largest is given. An NQR line leaves out the hyperfine field of that order, which would split it.", "The remaining notes are on the crystal's structure and ground state.", "r²SCAN+U+rVV10 can choose the wrong magnetic order, or give one to a crystal that really has none.", "A U can give moments to a compound with one d electron that really has none, as it does the metal SrVO₃, and VO₂, whose ions really pair."], "caution": "The crystal's structure or ground state is in some doubt; see the notes after the results.", "structure": {"origin_choice": 2, "cell": {"a": 3.522, "b": 3.777, "c": 8.505}, "sites": [["Ti", "2a", 0.25, 0.25, 0.1106], ["O", "2b", 0.25, 0.75, 0.0495], ["Br", "2b", 0.25, 0.75, 0.6706]], "relaxed_in": "r²SCAN+U+rVV10 (U = 1.4 eV on Ti)", "starting_structure": "a measured one from the Crystallography Open Database"}, "values": {"sites": {"Ti": {"Vzz_1e21_V_per_m2": -1.56, "asymmetry": 0.46, "isotope": "49Ti", "quadrupole_coupling_size_MHz": 9.31, "highest_NQR_line_MHz": 1.95}, "O": {"Vzz_1e21_V_per_m2": -1.91, "asymmetry": 0.45, "isotope": "17O", "quadrupole_coupling_size_MHz": 1.18, "highest_NQR_line_MHz": 0.342}, "Br": {"Vzz_1e21_V_per_m2": -9.69, "asymmetry": 0.2, "Vzz_axis": "along b", "isotope": "79Br", "quadrupole_coupling_size_MHz": 72.3, "highest_NQR_line_MHz": 36.4}}}, "ground_state": {"method": "r²SCAN+U+rVV10", "program": "dft", "energy_above_hull_meV_per_atom": 0, "magnetic_order": "antiferromagnetic"}, "notes_on_the_results": {"notes": ["By Löwdin's projections, Br's p orbital along the axis of Vzz holds 1.87 electrons, and the two across it 1.77 each on average. These counts move charge from anions to cations, so they compare only between sites with like neighbours, and to about 0.03 electron. In our tests an imbalance of under 0.2 electron followed the gradient poorly.", "The remaining notes are on the crystal's structure and ground state.", "The electrons with a U may settle in several states, and this is the lowest that a search found in this cell."]}, "run_times": {"this_property": ["r²SCAN+U+rVV10 single point with electric field gradients (12 atoms, 168 k-points, spin-polarised): 11 s on 16 vCPUs (Intel Xeon).", "r²SCAN+U+rVV10 single point (12 atoms, 168 k-points, spin-polarised): 15 s on 16 vCPUs (AMD EPYC).", "Together these used 6.9 vCPU-minutes."]}}